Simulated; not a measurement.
{"formula": "RbPaS3", "space_group": "Pm-3m", "property": "point defect", "of": {"defect": "Ni on Pa's site"}, "method": {"name": "DD-RSH-CAM supercell at one k-point, with the atoms held where r²SCAN+rVV10 left them after a search in PBEsol, and corrected for its size", "program": "VASP 6.6.1, with our DFT code for the band gap and the permittivities, and pydefect 0.10.1 for the correction", "known_error": "Only four levels of V to Ni in semiconductors were checked, which were 0.5 eV from measured ones on average and up to 1.2."}, "notes": ["Charges from +1 to −4 were calculated, in a supercell of 50 atoms whose images lie 11.7 Å apart. There, at one mean-value k-point, away from Γ, VASP relaxed 29 defect structures with PBEsol, and then, with r²SCAN+rVV10, the best at each charge that the defect held. A relaxation stops, often at its first step in the second functional, once it is predicted to gain under 4 meV more in the first or 8 meV in the second, and that gain is counted. One that runs out of steps may have up to 50 meV left. The size correction (after Kumagai and Oba) uses a static permittivity of 26.", "Only the nearest neighbours are listed, so longer bonds may be left out.", "The remaining notes are on the crystal's structure and ground state.", "Few compounds of Pa have been made, so a missing competing phase is likelier than usual.", "The gap in r²SCAN+rVV10 is typically 20 to 30% too narrow, by our tests.", "With spin–orbit coupling a gap in r²SCAN+rVV10 is usually too narrow, so it needn't be nearer the real one than the gap without."], "caution": "Some of these results are doubtful; see the notes after them.", "values": {"host_band_gap_eV": 2.29, "stable_charges": null, "transition_levels": [{"charges": "0/-3", "above_valence_band_eV": null, "below_conduction_band_eV": null}]}, "structure": {"cell": {"a": 5.238}, "sites": [["Rb", "1a", 0, 0, 0], ["Pa", "1b", 0.5, 0.5, 0.5], ["S", "3c", 0, 0.5, 0.5]], "relaxed_in": "r²SCAN+rVV10", "starting_structure": "a calculated one from the Open Quantum Materials Database"}, "ground_state": {"method": "r²SCAN+rVV10", "program": "our DFT code", "energy_above_hull_meV_per_atom": 0, "magnetic_order": "none"}, "notes_on_the_results": {"notes": ["VASP then ran DD-RSH-CAM on six of the defect's structures and on the perfect cell, with the atoms held. Those are the states that were stable in r²SCAN or might become so, with any other spin that lay lowest in PBEsol but that neither of the two could hold, and the hybrid hasn't tested any other charge. The valence-band top is the perfect cell's highest level, moved by r²SCAN's step from its k-point to the true top, and the gap of 2.3 eV is DD-RSH-CAM's by our DFT code. These values leave out spin–orbit coupling, which narrows the ground state's gap by 0.28 eV. DD-RSH-CAM's share of exact exchange falls from 100% at short range to 14% at long range, which is the inverse of the crystal's electronic permittivity, and is half way between at 0.4 Å. Where a band edge is made of f levels, DD-RSH-CAM's gap can be far too wide. In our tests of CeO₂ and ThO₂, whose f shells are empty, it is 5.0 and 7.3 eV, where HSE06 gives 3.6 and 6.1.", "The study in r²SCAN has these doubts. The closed shell at a charge of −1 came out unstable beside a stable open one, from whose structure it wasn't started. So a lower form or spin of it may have been missed, and its energy and levels aren't settled. The hybrid ran only on its structures, so a level beside a charge of −1 isn't settled here either.", "As the Fermi level rises through the gap, the defect's charge seems to go from 0 to −3. (0/−3) isn't settled: at a charge of −1, a further hole may well be held like the one before it, but this method can't show by how much. The charge of 0 may not be stable at all, since the state at a charge of −1 may lie lower. No positive state was found to be stable in the gap.", "Counting from the valence-band top, the study from r²SCAN+rVV10's energies, in HSE06's gap of 2.1 eV, has (0/−3) at 0.51 eV. That puts (0/−3) 1.61 eV below HSE06's conduction-band bottom. Not all of that study's levels are settled.", "At a charge of −3, with two unpaired electrons and 90% of the atoms' spin on one Ni, it has 6 S at 2.51 to 2.61 Å, where Pa had 6 S at 2.62 Å. At a charge of 0, with one unpaired electron and 70% of the atoms' spin on one Ni, it has 6 S at 2.26 to 2.69 Å, where Pa had 6 S at 2.62 Å, and lies 0.3 Å off the site, and 2 S atoms have moved 0.8 to 0.9 Å towards the defect's site, and two S have formed a bond of 2.04 Å.", "At a charge of 0, DD-RSH-CAM leaves a force of 1.9 eV/Å, net of any in the perfect cell, on an atom, so that state might gain up to some tenths of an eV by relaxing.", "Where Ni has a partly filled d or f shell, its levels are less sure, since its structures and spins come from semilocal functionals, and a hybrid too can misplace such a shell. Much of the conduction-band bottom lies on Pa, whose 5f levels r²SCAN+rVV10 misplaces, so the defect's levels are less sure than usual.", "These further numbers aren't settled. Another state at a charge of −1 isn't counted, since some of the charge is in a band. If it is counted, then by DD-RSH-CAM's own states, at +1, 0, −1, −2 and −3, (−1/−2) lies 0.36 eV inside the valence band, and (0/−3) lies 0.44 eV above the valence-band top. The energy of so spread a hole depends on the cell. At its one k-point, the perfect crystal's highest filled level lies 0.10 eV below the valence-band top, and the hole gains up to 0.22 eV by exchange with itself.", "In r²SCAN another spin lay about as low at a charge of 0. The hybrid may not have been run with that spin, so such a charge may be more stable than it seems here."]}, "run_times": {"this_property": ["Our DFT code, r²SCAN DFPT permittivity and Born charges with their ground state (5 atoms, 256 k-points, 256-point k-mesh for the field's response in a reduced basis, 800-point k-mesh for the sum of the electric susceptibility): 2.3 min on 4 vCPUs (Intel Xeon).", "Our DFT code, RPA@r²SCAN dielectric matrix at one q-point with its ground state (5 atoms, 4 k-points, 1,290 empty bands, 150 eV screening cutoff): 12 s on 16 vCPUs (Intel Xeon).", "Our DFT code, DD-RSH-CAM single point (5 atoms, 5×5×5 k-mesh): 22 s on 16 vCPUs (Intel Xeon).", "Our DFT code, DD-RSH-CAM's screened stand-in single point with band energies (5 atoms, 5×5×5 k-mesh, bands at 1 k-point): 21 s on 16 vCPUs (Intel Xeon).", "Our DFT code, r²SCAN single point, 2 runs (5 atoms): 4 s (54 k-points) and 6 s (256 k-points) on 4 vCPUs (AMD EPYC).", "Our DFT code, r²SCAN single point with band energies, 3 runs (5 atoms): from 4 s (54 k-points, bands at 9 k-points) to 6 s (128 k-points, bands at 4 k-points) on 4 vCPUs, summing to 16 s.", "Our DFT code, HSE06 single point (5 atoms, 54 k-points): 8 s on 16 vCPUs (Intel Xeon).", "Our DFT code, r²SCAN DFPT Γ-point phonons, permittivity and Born charges with their ground state (5 atoms, 5×5×5 k-mesh, 6×6×6 k-mesh for the field's response in a reduced basis, 10×10×10 k-mesh for the sum of the electric susceptibility): 2.3 min on 4 vCPUs (Intel Xeon).", "pydefect, finite-size charge corrections, 35 runs: 1 to 4 s each on 4 vCPUs, summing to 75 s.", "Its runs, timed or not, include those on the perfect crystal, and the semilocal search for the defect's structures."]}}